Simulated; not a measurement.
{"material": "amorphous Si₇₀Al₃₀ oxynitride with 67% N", "nominal_atomic_percent": {"Al": 12.57, "N": 38.92, "O": 19.17, "Si": 29.34}, "how_its_cells_were_made": "The learned potential PET-MAD-S 1.6 cooled 6 melts of about 99 atoms (starting temperature 3700 to 4300 K) at 81 to 94 K/ps, with its pressure corrected to DFT's, to 45% of their starting temperature, and then to 300 K in a few ps. VASP, in r²SCAN+rVV10 without spin, then relaxed each glass's atoms and volume at 0 K. Springs kept the hot anions from pairing. So fast a quench leaves more disorder than a real glass has, and the composition may really crystallise or unmix.", "cell": "Number 3 of 6. One cell's values scatter about the glass's.", "atoms_in_the_cell": {"Al": 12, "N": 38, "O": 19, "Si": 29}, "structure": {"method": "A learned potential's quench, last relaxed in r²SCAN+rVV10 by our DFT code.", "cubic_cell_side_angstrom": 10.39, "positions_angstrom": {"Al": [[7.92, 2.78, 0.4], [2.49, 9.76, 6.85], [9.67, 6.42, 2.66], [10.29, 8.71, 7.82], [4.43, 6.25, 1.13], [7.71, 1.62, 8.44], [0.64, 5.82, 8.65], [1.29, 2.07, 4.72], [6.47, 6.57, 9.18], [7.74, 4.01, 2.87], [10.06, 6.88, 5.83], [0.03, 2.79, 9.58]], "N": [[9.42, 8.07, 1.74], [10.06, 7.65, 4.07], [7.69, 5.97, 2.78], [8.34, 1.49, 1.72], [1.02, 10.19, 8.11], [5.99, 1.52, 7.59], [4.15, 6.59, 6.67], [1.32, 3.41, 0.44], [4.45, 0.02, 9.93], [8.02, 3.35, 6.51], [3.59, 7.65, 0.18], [2.35, 7.61, 2.78], [1.51, 9.21, 5.23], [6.21, 1.35, 5.06], [5.66, 0.78, 2.1], [6.72, 1.51, 10.08], [1.59, 6.41, 5.18], [8.8, 2.99, 3.93], [5.25, 3.9, 5.81], [0.68, 2.62, 7.92], [8.29, 4.3, 1.15], [6.21, 6.68, 5.28], [9.34, 10.28, 3.8], [8.56, 3.14, 9.1], [2.67, 2.62, 5.94], [5.14, 7.11, 2.66], [0.72, 5.23, 2.67], [0.7, 1.79, 2.95], [8.0, 6.86, 10.18], [3.55, 9.56, 2.12], [2.04, 4.96, 7.66], [0.17, 1.04, 5.76], [0.89, 7.24, 7.48], [0.29, 1.17, 0.12], [6.65, 5.32, 7.83], [3.26, 4.82, 1.05], [0.6, 3.82, 5.31], [3.03, 1.75, 1.23]], "O": [[9.65, 8.98, 9.52], [0.82, 5.96, 0.0], [9.44, 8.79, 6.29], [7.44, 9.46, 0.61], [4.08, 2.16, 3.84], [5.66, 8.04, 8.93], [5.93, 5.65, 0.34], [5.9, 9.19, 6.43], [6.18, 3.3, 3.02], [3.31, 8.75, 8.02], [4.17, 8.56, 4.72], [3.04, 4.5, 4.09], [9.46, 5.35, 8.0], [4.26, 2.81, 9.55], [7.37, 8.46, 3.62], [9.05, 5.51, 5.31], [9.01, 0.65, 7.93], [1.43, 9.21, 0.43], [3.84, 0.36, 6.39]], "Si": [[7.06, 0.55, 1.13], [3.19, 3.25, 0.37], [5.09, 7.86, 5.88], [2.38, 6.4, 6.81], [5.18, 1.45, 9.24], [8.93, 8.75, 3.22], [6.44, 2.69, 6.14], [1.3, 1.85, 1.37], [7.5, 5.74, 0.99], [4.24, 8.69, 9.34], [10.28, 9.87, 5.2], [1.48, 4.97, 4.2], [1.42, 7.86, 4.19], [5.42, 0.36, 6.28], [5.63, 1.85, 3.45], [5.58, 5.5, 6.43], [6.58, 7.01, 3.61], [9.22, 3.88, 5.29], [3.99, 8.25, 3.14], [8.59, 8.32, 0.32], [1.6, 3.55, 6.86], [3.81, 3.33, 4.96], [1.51, 5.01, 1.13], [2.55, 8.45, 1.26], [9.35, 1.54, 3.12], [0.09, 1.14, 7.41], [0.58, 10.1, 9.81], [8.15, 4.4, 7.94], [4.17, 0.45, 1.27]]}}, "density": {"method": "The volume that VASP's r²SCAN+rVV10 gave after the learned potential's quench.", "known_error": "It was 4% from the measured density (root mean square) in 45 oxide glasses and dense films.", "g_per_cm3": 2.92}, "thermal_conductivity": {"method": "Calculated by the harmonic theory of Allen and Feldman, in r²SCAN+rVV10 without spin, by our plane-wave PAW DFT code. That relaxed the cell's atoms again at its volume, to 0.003 eV/Å, and found its force constants by perturbation theory, at 500 eV and Γ. They were interpolated to 4×4×4 wavevectors, with the long-ranged forces of the Born charges. A mode's diffusivity sums its couplings to the others by the heat flux, and we gave that sum's delta function a Gaussian's standard deviation of 1.8 meV, which is four spacings of the lower half of the modes. The modes have Bose–Einstein statistics, and the structure is frozen at every temperature. Anharmonicity, the long free paths of sound waves, any electrons' heat and a film's interfaces are left out.", "known_error": "It usually reads low, and it failed its check on films. For about 55 bulk oxide glasses at room temperature, it gave a median 0.8 of the measured value, and 0.65 to 1.1 for eight in ten. About a quarter of those were measured as diffusivities, which we multiplied by our own heat capacities. For 19 oxide and nitride films the median was 0.8 too, but that range was 0.5 to 1.6, and it predicted the changes between one laboratory's films no better than assuming none. In–Zn and In–Ga–Zn oxides read 0.45 to 0.75, and no oxide of Hf or Zr could be checked. Other temperatures are nearly unchecked, and the cold values can be much lower still, as Si₃N₄'s was at 100 K.", "cautions": ["Some of these results are doubtful; see the notes after them."], "at_300_k_w_per_m_k": 1.28, "along_x_y_and_z_at_300_k_w_per_m_k": [1.17, 1.31, 1.35], "by_temperature_w_per_m_k": {"100 K": 0.479, "150 K": 0.765, "200 K": 0.985, "250 K": 1.15, "300 K": 1.28, "400 K": 1.45, "500 K": 1.55, "600 K": 1.61}, "notes_on_the_results": {"cautions": ["In this cell, halving or doubling the Gaussian changes the value at 100 K by 13%."]}}, "dielectric_response": {"method": "Perturbation theory in r²SCAN+rVV10 by our DFT code, on a shifted 2×2×2 mesh, with the ions' part from the harmonic modes at Γ. One soft mode can dominate that part in a cell.", "known_error": "These weren't themselves checked against measurements. In 356 oxide cells both constants were a median 2% above those of a method in VASP, whose static constant erred by about 25% against measured oxides. That one was 1.6 to 1.8 times too high for five of nine films with much La or Zr, and only 0.4 to 0.6 of the four highest measured constants, those of Nb₂O₅, SrTa₂O₆, LaLuO₃ and a bismuth borate.", "electronic_dielectric_constant": 3.52, "static_dielectric_constant": 7.44, "mean_born_charges_e": {"Al": 2.73, "N": -2.32, "O": -1.96, "Si": 3.19}}, "run_times": ["r²SCAN+rVV10 relaxation, perturbation theory with a field and Allen–Feldman sums in our DFT code (98 atoms): 352 s on 16 vCPUs (AMD EPYC)."]}